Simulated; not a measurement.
{"formula": "Pt2Ag2Au5", "space_group": "P-1", "property": "Bader charges", "method": {"name": "r²SCAN, with Bader's analysis of the density", "program": "our DFT code", "known_error": "In our tests on over 100 crystals, our DFT code's and VASP's mean charges of an element differed by 0.01 e in the median, and by about 0.3 e at most, in perchlorates, where our DFT code's match a calculation with all the electrons."}, "notes": ["A Bader charge is not an oxidation state: in a salt it's usually smaller, and in an alloy it also counts how the atoms share the space.", "Our own script averages the atoms' charges, and gives any maximum of the density on a bond between two like atoms of a non-metal or metalloid to those atoms.", "Electrons between the atoms, as in an electride, count as an atom's unless the density has a maximum there.", "The values leave out spin–orbit coupling."], "structure": {"cell": {"a": 4.969, "b": 4.976, "c": 7.615, "alpha": 71.56, "beta": 71.15, "gamma": 60.06}, "sites": [["Pt", "2i", 0.337, 0.331, 0.9986], ["Ag", "2i", 0.11, 0.7766, 0.6687], ["Au", "1a", 0, 0, 0], ["Au", "2i", 0.2244, 0.5501, 0.3317], ["Au", "2i", 0.4476, 0.1129, 0.6671]], "relaxed_in": "r²SCAN", "starting_structure": "a calculated one from the Alexandria database"}, "values": {"mean_charges_e": {"Pt": -0.14, "Ag": 0.3, "Au": -0.06}, "mean_basin_volumes_Å3": {"Pt": 17.4, "Ag": 14.8, "Au": 17.4}}, "ground_state": {"method": "r²SCAN", "program": "our DFT code", "energy_above_hull_meV_per_atom": 19, "magnetic_order": "none"}, "run_times": {"this_property": ["Our DFT code, r²SCAN single point with Bader charges (9 atoms, 600 k-points): 31 s on 16 vCPUs (AMD EPYC)."]}}